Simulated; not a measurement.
{"property": "adsorption energy", "adsorbate": "Cl", "adsorbate_name": "chlorine atom", "adsorbate_formula": "Cl", "surface": "bare TiN(100)", "series": ["Adsorption of single atoms on bare TiN(100), changing the element", "Adsorption of Cl on the bare (100) faces of cubic nitrides and carbides, changing the compound", "Adsorption of Cl on the metals, nitrides and oxides that meet in selective deposition, changing the surface"], "definition": "The energy of the slab with one adsorbate, less those of the relaxed clean slab and the free adsorbate, so that a negative one means binding. It has no zero-point, thermal or spin–orbit term.", "method": "Plane-wave PAW DFT, with a dipole correction and Gaussian smearing of 0.2 eV, extrapolated to none. r²SCAN+rVV10 relaxed the slabs at a cutoff of 570 eV with a shifted 2×2 mesh, and their energies are single points with a Γ-centred 3×3 mesh. rev-vdW-DF2, vdW-DF2 and RPBE each relaxed the lowest structure and its references again, with no search of its own (so a looser form may be lower in it) and with the slab scaled to its own lattice, at 510 eV (570 for vdW-DF2). The free adsorbate is in a box, at Γ with 0.01 eV of smearing. The DFT code's cutoffs are the middle of a smooth edge, and its single points have its search for lower electronic states. The slab's runs have no spin, and that with the adsorbate was tested for a magnetic state.", "slab": "The slab was cut from the bulk crystal, with 4 atomic layers. The lowest 2 are held at the bulk's places. Its cell has 52 Ti and 52 N, and one adsorbate on one side, which is 0.86 per nm².", "search": "The learned potential PET-MAD with D3 and another learned potential proposed poses from 128 starts and 20 further moves. DFT took a few steps in 2 trials, and went on to relax 1. The search didn't look for reactions with the surface or for sites beneath it, which may lie lower. Starts were put in contact, so a barrier may lie between the gas and a structure here.", "known_errors": "Against 5 measured energies of small molecules on RuO₂, IrO₂ and TiN, r²SCAN+rVV10 failed our check. It missed them by 0.47 eV on average (41% of their mean), mostly binding too strongly. The other methods' errors in the energies were 31% in rev-vdW-DF2, 17% in vdW-DF2 and 36% in RPBE. None of those adsorbates had Cl. Against the RPA on its own structures, on Cu, Ru, Mo and TiN, r²SCAN+rVV10 bound molecules more strongly by 0.42 eV on average (44%, in 38 cases), and atoms and radicals by 0.45 eV (12%, in 17). rev-vdW-DF2 did so by 21% and 13%. In 70 random cases, two searches that were at least as thorough as this one differed by over 0.05 eV in five (by up to 1.2 eV, or about 50%), and in a sixth only one of them found a minimum with the molecule whole. So a lower structure is missed in a few per cent or more. In 25 cases, 1.3 to 2 times the area moved the energy by 0.02 eV on average (1%), and 0.19 at most. On ten metallic faces two more held layers moved CO's and O's energies by 0.06 eV on average (2%), and by 0.13 at most. ", "adsorption_energy_eV": {"r²SCAN+rVV10": -4.22, "rev-vdW-DF2": -3.97, "vdW-DF2": -3.82, "RPBE": -3.62}, "the_same_from_half_of_Cl2_eV": {"r²SCAN+rVV10": -2.91, "rev-vdW-DF2": -2.55, "vdW-DF2": -2.68, "RPBE": -2.32}, "in_r²SCAN+rVV10": {"geometry": {"about": "A bond here is a distance within 0.4 Å of the sum of two covalent radii, or 0.3 Å with H.", "binding": "It is bonded to 1 Ti of the surface.", "bonds_to_the_surface": {"adsorbate Cl to surface Ti (which had 5 N among its neighbours)": {"ang": [2.35], "bond_index_ICOBI": [0.67]}}, "height_of_its_lowest_Cl_over_the_outermost_N_and_Ti_ang": 2.5, "largest_move_in_the_slab_but_for_H_ang": {"Ti": 0.23}, "shortest_distance_to_its_periodic_images_ang": 10.77}, "parts_of_the_energy_eV": {"straining_the_slab": 0.45, "joining_the_two_in_those_shapes": -4.67}, "rVV10's_term_within_the_whole_eV": -0.12, "bader_charges_e": {"net_on_the_adsorbate's_atoms": -0.71, "at_its_closest_bonds_before_and_after": {"surface Ti (which had 5 N among its neighbours)": [1.84, 1.96]}}, "work_function_clean_and_covered_eV": [2.78, 3.71], "d_band_centre_of_the_clean_site_from_the_fermi_level_eV": {"Ti": 0.83}, "moments_muB": {"free_adsorbate": 1.0, "clean_slab": 0.0, "slab_with_the_adsorbate": 0.0, "of_which_on_the_adsorbate_by_hirshfeld": 0.0}, "vibrations": {"about": "Harmonic and unscaled. The slab is fixed but for atoms bonded to the adsorbate (unless 6.5 or more times as heavy as their partner), so some modes are partly the slab's. The zero-point change is with all of it fixed. The adsorbed list has only modes with over 12% of their kinetic energy on the adsorbate. Modes against the surface are rough, and those under 100 cm⁻¹ aren't listed.", "adsorbed_per_cm": [324], "change_of_zero_point_energy_on_adsorption_eV": 0.03}, "structure": {"about": "In Å, from the slab's nearest atom, with z along the outward normal.", "cell_ang": [[10.77, 0.0, 0.0], [0.0, 10.77, 0.0], [0.0, 0.0, 23.0]], "adsorbate": ["Cl 0.00 0.00 2.35"], "nearest_atoms_of_the_slab": ["Ti 0.00 0.00 0.00", "N 0.42 -2.08 -0.12", "N 2.08 0.42 -0.12", "N -2.09 -0.42 -0.12", "N -0.42 2.09 -0.12", "Ti 2.48 -1.65 -0.22", "Ti -1.66 -2.48 -0.22", "Ti -2.48 1.65 -0.22", "Ti 1.65 2.48 -0.22", "N 0.00 0.00 -2.19"]}}, "as_the_other_functionals_relaxed_it": {"rev-vdW-DF2": {"lattice_longer_by_percent": 0.1, "bond_from_its_Cl_to_Ti_ang": 2.36}, "vdW-DF2": {"lattice_longer_by_percent": 2.5, "bond_from_its_Cl_to_Ti_ang": 2.38}, "RPBE": {"lattice_longer_by_percent": 1.2, "bond_from_its_Cl_to_Ti_ang": 2.39}}, "orbital_levels_from_the_vacuum_eV": {"about": "An empty level within 1.2 eV of the vacuum is left out.", "r²SCAN+rVV10": {"free_adsorbate": {"highest_filled": -8.41, "lowest_empty": -7.13}}}, "runs_below": "They are those on the slab with its adsorbate, and any that ran out of memory. The references' had like inputs, and are left out with their warnings. The first steps were stopped after six on purpose, which the DFT code can call a failure.", "run_times": ["relaxations with a learned potential, and not DFT, 2 runs (105 atoms): 1 to 6 s each on one shared H100.", "anneals by molecular dynamics, and relaxations with a learned potential, and not DFT (105 atoms): 29 s on one shared H100.", "search for poses with the learned potential PET-MAD-S 1.6.0 and D3 (105 atoms): 293 s on 16 vCPUs (AMD EPYC).", "r²SCAN+rVV10 first steps from several poses in the DFT code (105 atoms): 270 s on 8 vCPUs (AMD EPYC).", "r²SCAN+rVV10 forces at displaced structures, for vibrations, in the DFT code (105 atoms): 525 s on 8 vCPUs (AMD EPYC).", "r²SCAN+rVV10 single point (105 atoms): 580 s on 16 vCPUs (AMD EPYC).", "rev-vdW-DF2 relaxation (105 atoms): 69 s on 8 vCPUs (AMD EPYC).", "rev-vdW-DF2 single point (105 atoms): 79 s on 8 vCPUs (AMD EPYC).", "vdW-DF2 relaxation (105 atoms): 114 s on 8 vCPUs (AMD EPYC).", "vdW-DF2 single point (105 atoms): 121 s on 8 vCPUs (AMD EPYC).", "RPBE relaxation (105 atoms): 63 s on 8 vCPUs (AMD EPYC).", "RPBE single point (105 atoms): 73 s on 8 vCPUs (AMD EPYC)."]}